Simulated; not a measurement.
{"property": "cleavage", "host": "TaN", "host_structure": "WC-type", "plane": "(1 1 -2 2)", "series": ["The cleavage of WC-type TaN", "The cleavage of WC-type crystals on (1 1 -2 2)"], "definition": "The work of separation is the energy to part the crystal at a cut, per unit area, and so is the sum of the two new faces' energies. The rigid one moves the two sides apart with no atom relaxed, and the traction is its slope with the opening. The cut is the one with the lowest relaxed work that was found in the plane's own cell, and the lowest work also counts any wider cell that was searched. Griffith's toughness is the stress intensity at which a sharp mode-I crack on this plane releases the lowest work, by anisotropic elasticity in plane strain. It is given as a range over the directions of the crack's front. It leaves out lattice trapping and plastic flow, so a ductile metal's real toughness is far higher. The z axis is the plane's normal, so a slab's upper face is (1 1 -2 2).", "method": "r²SCAN in VASP 6.6.1 (a patched build), on 30 atoms that are 15.4 Å thick, in a cell of 4.12 × 5.09 Å, with about 12.5 Å of vacuum once they're apart. The learned potential PET-MAD ranked 2 cuts of the plane's own cell, and searched the lowest for other forms, in 90 relaxations from shakes and bursts of heat. It searched 3 doubled cells likewise, for reconstructions and stepped cuts, in 1022 more. r²SCAN then relaxed the starts that are listed, and every value and structure here is DFT's. No atom was added or removed, and a reconstruction of a longer period would be missed. Forms in which N or O pairs as in a molecule were left out, where there was any other. Proposed forms in which a layer peels off were left out, since in a metastable crystal they begin another phase. So were clean faces on which the search's heat or hard shakes had put an atom on another element's site, or sunk one metal below another, which takes diffusion. The slab's middle, with 6 of its atoms, was held as in the crystal. The rest was relaxed on 36 k-points, and the energy is on 100 k-points, with Methfessel–Paxton smearing of 0.2 eV and, where its faces differ, a dipole correction. A relaxation had that only if the slab has a gap and its two vacuum levels differ by over 1 eV. The closed cell has the same points in the plane, and its cut was opened by lengthening its third vector, with fewer points along that as it opens, which can move the curve's tail by up to 3% of the work. All values are from plane waves to 600 eV and the PAW datasets Ta_sv_GW and N_GW_new. Stresses were corrected for the basis's Pulay stress. Moments, parallel on each face, were tried on any d elements among the atoms that lose bonds, and then also on any C or N that loses about three or more. A magnetic state is given if it's over 4 meV lower, so where moments are just setting in, a traction can be too high by a few per cent of the peak. PBEsol, RPBE and r²SCAN+rVV10 repeated the key energies, and the traction at r²SCAN's peak, as single points on its structures, strained to their own lattices, but for r²SCAN+rVV10, which is on r²SCAN's. The other functionals had the starting moments of r²SCAN's magnetic states, and tried no others. Bader's charges are from critic2. Neighbours are listed out to 2.72 Å, or to 1.22 times the nearest one's distance if that is more, and gaps are those on the k-mesh. There is no spin–orbit coupling, zero-point motion or temperature.", "known_errors": "The main method missed its check against published measurements, most of them taken from abstracts or at second hand: Griffith's toughness was off by 64% (1.3 MPa√m) at the median of 12 measured planes of metallic crystals, and too low in 9, as plastic flow adds to the real one, and the order was right in 60% of the pairs whose measurements differ by over 30%. The plane of lowest toughness was one that is seen to cleave most readily in 36 of 47 crystals. In a sample of planes, a finer k-mesh or a thicker slab moved the work by under 1%, but by 3% where a face reconstructs deeply. Single points in a second code, our DFT code, on the same structures gave most works within 2%, and all within about 4%. With dispersion a slab still attracts its images: twice the vacuum raised such functionals' works by up to 0.013 J/m², which is 3% of a layered crystal's. A harder search of the wider cells was then added wherever a wider form competes, except in metallic elements, but such a plane may have a still lower one. The traction is that of the cut of the lowest rigid work, and on the learned potential another cut's peak is over 10% lower in 4% of planes.", "rigid_work_of_separation_J_per_m2": {"r2SCAN": 7.53, "PBEsol": 7.6, "RPBE": 6.28, "r2SCAN+rVV10": 8.27}, "relaxed_work_of_separation_J_per_m2": {"r2SCAN": 6.75, "PBEsol": 6.93, "RPBE": 5.57, "r2SCAN+rVV10": 7.49}, "agreement_on_the_lowest_work": "The methods span 1.92 J/m², or 29% of their mean size.", "peak_traction_GPa": {"r2SCAN": 60.0, "PBEsol": 60.7, "RPBE": 52.4, "r2SCAN+rVV10": 62.1}, "agreement_on_the_traction": "The methods span 9.7 GPa, or 16% of their mean size.", "opening_at_the_peak_r2SCAN_ang": 0.51, "Griffith_toughness_r2SCAN_MPa_sqrt_m": [2.08, 2.16], "stiffness_along_the_normal_r2SCAN_GPa": 715, "cut": {"bonds_broken_in_the_cell": "6 Ta–N of 2.23 Å", "outermost_atoms": "1 Ta + 1 N on both faces", "gap_between_its_atomic_planes_ang": 1.03, "bonds_broken_per_nm2": 28.7, "rigid_work_per_broken_bond_r2SCAN_eV": 1.64}, "perfect_crystal_r2SCAN": {"space_group": "P-6m2 (187)", "conventional_cell_to_which_the_indices_refer": {"a_ang": 2.936, "c_ang": 2.885, "gamma": 120.0}, "atoms": [{"element": "Ta", "neighbours_ang": "6 N at 2.226", "bader_charge_e": 1.64}, {"element": "N", "neighbours_ang": "6 Ta at 2.226", "bader_charge_e": -1.64}]}, "rigid_opening_r2SCAN": {"columns": ["opening_ang", "energy_J_per_m2", "traction_GPa"], "rows": ["0 | 0.0 | 0.0", "0.15 | 0.293 | 35.5", "0.3 | 0.976 | 53.3", "0.45 | 1.833 | 59.6", "0.51 | 2.192 | 60.0", "0.6 | 2.729 | 59.1", "0.8 | 3.849 | 52.4", "1.05 | 5.002 | 39.5", "1.4 | 6.04 | 20.8", "1.9 | 6.708 | 8.55", "2.6 | 7.111 | 4.11", "3.6 | 7.381 | 1.72", "apart | 7.53 | –"]}, "starts_on_the_coarser_mesh_r2SCAN": [{"start": "the rigid cut", "work_J_per_m2": 6.75, "ended": "as the one given"}, {"start": "the rigid cut", "cut": {"bonds_broken_in_the_cell": "8 Ta–N of 2.23 Å", "outermost_atoms": "1 N on the upper face and 1 Ta on the lower", "shape": "it shares one atomic plane's atoms between the sides"}, "work_J_per_m2": 8.32}, {"start": "the potential's lowest", "cut": {"bonds_broken_in_the_cell": "8 Ta–N of 2.23 Å", "outermost_atoms": "1 N on the upper face and 1 Ta on the lower", "shape": "it shares one atomic plane's atoms between the sides"}, "work_J_per_m2": 8.31}, {"start": "a shake of the best", "work_J_per_m2": 6.75}], "relaxed_slab_r2SCAN": {"work_function_eV": 3.15, "outermost_atoms_of_either_face": [{"element": "N", "depth_ang": 0.0, "moved_outwards_ang": -0.03, "moved_sideways_ang": 0.23, "neighbours_ang": "1 Ta at 1.974, 2 Ta at 2.184, 1 Ta at 2.474", "bader_charge_e": -1.59}, {"element": "Ta", "depth_ang": 0.02, "moved_outwards_ang": -0.05, "moved_sideways_ang": 0.07, "neighbours_ang": "1 N at 1.974, 1 N at 2.176, 1 N at 2.215, 1 N at 2.474", "bader_charge_e": 1.42}, {"element": "Ta", "depth_ang": 0.97, "moved_outwards_ang": 0.02, "moved_sideways_ang": 0.04, "neighbours_ang": "1 N at 2.185, 2 N at 2.212, 1 N at 2.246, 1 N at 2.294", "bader_charge_e": 1.65}, {"element": "N", "depth_ang": 1.1, "moved_outwards_ang": -0.1, "moved_sideways_ang": 0.04, "neighbours_ang": "1 Ta at 2.134, 1 Ta at 2.161, 2 Ta at 2.212, 1 Ta at 2.246", "bader_charge_e": -1.62}, {"element": "N", "depth_ang": 2.01, "moved_outwards_ang": 0.01, "moved_sideways_ang": 0.04, "neighbours_ang": "1 Ta at 2.176, 1 Ta at 2.212, 2 Ta at 2.225, 1 Ta at 2.236, 1 Ta at 2.294", "bader_charge_e": -1.61}], "structure": {"cell_ang": [[4.116, 0.0, 0.0], [0.0, 5.085, 0.0], [0.0, 0.0, 26.9]], "atoms_ang": ["Ta -2.145 -5.039 6.304", "N 0.183 -0.792 6.281", "Ta -3.153 -7.670 7.255", "N -1.075 -3.428 7.384", "Ta -4.162 -10.176 8.304", "N -2.098 -5.918 8.294", "Ta -5.240 -12.719 9.327", "N -3.175 -8.461 9.324", "Ta -6.282 -15.259 10.370", "N -4.216 -11.014 10.369", "Ta -7.330 -17.796 11.390", "N -5.269 -13.560 11.394", "Ta -8.377 -20.340 12.423", "N -6.319 -16.103 12.423", "Ta -9.424 -22.883 13.452", "N -7.366 -18.645 13.452", "Ta -10.471 -25.425 14.480", "N -8.413 -21.188 14.480", "Ta -11.517 -27.966 15.513", "N -9.463 -23.730 15.509", "Ta -12.566 -30.514 16.533", "N -10.516 -26.269 16.534", "Ta -13.607 -33.059 17.576", "N -11.556 -28.801 17.579", "Ta -14.685 -35.601 18.599", "N -12.633 -31.344 18.609", "Ta -15.695 -38.180 19.649", "N -13.657 -33.938 19.519", "Ta -16.703 -40.635 20.599", "N -14.915 -36.387 20.623"]}}, "run_times": ["r²SCAN relaxation of the crystal, in VASP (2 atoms): 229 s on 16 vCPUs (AMD EPYC).", "a search of cuts and their faces on the learned potential PET-MAD (30 atoms): 321 s on 16 vCPUs (AMD EPYC).", "r²SCAN relaxation of a slab, in VASP, 3 runs (30 atoms): 1,484 to 3,177 s each on 32 vCPUs (AMD EPYC, Intel Xeon).", "r²SCAN trial of moments, in VASP (30 atoms): 1,279 s on 32 vCPUs (AMD EPYC).", "r²SCAN relaxation of a slab, from a shake, in VASP (30 atoms): 1,191 s on 32 vCPUs (Intel Xeon).", "r²SCAN single point of a slab, in VASP, 4 runs (30 atoms): 303 to 2,153 s each on 32 vCPUs (AMD EPYC).", "r²SCAN single point of the closed cell, in VASP (30 atoms): 2,036 s on 32 vCPUs (AMD EPYC).", "r²SCAN single point of a partly opened cut, in VASP, 11 runs (30 atoms): 758 to 1,428 s each on 32 vCPUs (AMD EPYC).", "PBEsol relaxation of the crystal, in VASP (2 atoms): 56 s on 16 vCPUs (AMD EPYC).", "PBEsol single point of the closed cell, in VASP (30 atoms): 870 s on 32 vCPUs (AMD EPYC).", "PBEsol single point of a slab, in VASP, 2 runs (30 atoms): 488 to 762 s each on 32 vCPUs (AMD EPYC, Intel Xeon).", "PBEsol single point of a partly opened cut, in VASP (30 atoms): 1,301 s on 32 vCPUs (AMD EPYC).", "RPBE relaxation of the crystal, in VASP (2 atoms): 53 s on 16 vCPUs (AMD EPYC).", "RPBE single point of the closed cell, in VASP (30 atoms): 797 s on 32 vCPUs (AMD EPYC).", "RPBE single point of a slab, in VASP, 2 runs (30 atoms): 671 to 954 s each on 32 vCPUs (AMD EPYC).", "RPBE single point of a partly opened cut, in VASP (30 atoms): 716 s on 32 vCPUs (AMD EPYC).", "r²SCAN+rVV10 single point of the closed cell, in VASP (30 atoms): 2,175 s on 32 vCPUs (Intel Xeon).", "r²SCAN+rVV10 single point of a slab, in VASP, 2 runs (30 atoms): 1,121 to 1,247 s each on 32 vCPUs (AMD EPYC).", "r²SCAN+rVV10 single point of a partly opened cut, in VASP (30 atoms): 1,278 s on 32 vCPUs (Intel Xeon).", "a search of faces in a wider cell on the learned potential PET-MAD, 6 runs (60 atoms): 433 to 1,759 s each on 16 vCPUs (AMD EPYC, Intel Xeon).", "r²SCAN phonons and stiffness of the unstrained crystal, in VASP (32 atoms): 5,324 s on 32 vCPUs (AMD EPYC)."]}